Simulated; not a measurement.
{"formula": "Cs5OsO6", "space_group": "C2/m", "property": "magnetic ordering temperature, exchange couplings and magnons", "method": {"name": "r²SCAN fit to collinear orders' energies, with a classical Monte Carlo", "program": "The DFT code and UppASD 6.0.2", "known_error": "On insulators in our tests, it came within a quarter of the measured ordering temperature for 8 of 17, and was mostly too high."}, "notes": ["These values belong to the calculated collinear order, which may well not be the real one, and another order would have others.", "The couplings are from the energies of collinear orders, with the relaxed crystal held. 10 runs were made, in cells of up to 24 atoms. The k-meshes have 40 to 50 points.", "They are fitted to E = −Σ J e·e over pairs of unit vectors, so a positive J favours parallel spins. There are 5 couplings, out to 8.8 Å, which take in those of longer bonds. They have as many terms as there are energies, so nothing tests the fit.", "The model leaves out anisotropy, which can hold a collinear order against a small gain.", "The Curie–Weiss temperature is much rougher than an ordering temperature, and can have the wrong sign where couplings compete.", "A coupling's neighbours are the number of such pairs that an atom of its first site has, on average.", "With the same couplings, quantum spins S would have mean-field and Curie–Weiss temperatures (S + 1)/S times as large as these classical ones.", "The values leave out spin–orbit coupling.", "The remaining notes are on the crystal's structure and ground state.", "The ground state's two gaps alone don't show whether spin–orbit coupling has inverted the bands.", "The magnetic orders were compared without spin–orbit coupling, which is strong on Os, and can change which is lowest.", "r²SCAN can choose the wrong magnetic order, or give one to a crystal that really has none."], "caution": "Some of these results are doubtful; see the notes after them.", "values": {"neel_temperature_K": null, "mean_field_temperature_K": null, "curie_weiss_temperature_K": -3.7, "model_keeps_the_order": false, "magnon_bandwidth_meV": null, "mean_spins_with_what_they_induce_μB": {"Os": 1.0}, "chief_couplings": [{"pair": "Os–Os", "distance_Å": 6.7, "neighbours": 2, "spins": "opposed", "J_meV": -0.82}, {"pair": "Os–Os", "distance_Å": 6.96, "neighbours": 2, "spins": "opposed", "J_meV": -0.91}, {"pair": "Os–Os", "distance_Å": 6.96, "neighbours": 4, "spins": "half opposed", "J_meV": 0.6}, {"pair": "Os–Os", "distance_Å": 7.79, "neighbours": 2, "spins": "parallel", "J_meV": -0.05}, {"pair": "Os–Os", "distance_Å": 8.78, "neighbours": 4, "spins": "half opposed", "J_meV": 0.05}]}, "structure": {"cell": {"a": 6.956, "b": 12.065, "c": 6.699, "beta": 110.47}, "sites": [["Cs", "2a", 0, 0, 0], ["Cs", "4g", 0, 0.3374, 0], ["Cs", "4h", 0, 0.1676, 0.5], ["Os", "2d", 0, 0.5, 0.5], ["O", "4i", 0.3351, 0, 0.6805], ["O", "8j", 0.1701, 0.3885, 0.6734]], "relaxed_in": "r²SCAN", "starting_structure": "a calculated one, made by putting other elements into a structure from the Materials Project or the Crystallography Open Database and relaxing it with the learned potential PET-OMat"}, "ground_state": {"method": "r²SCAN", "program": "dft", "energy_above_hull_meV_per_atom": 2, "magnetic_order": "antiferromagnetic"}, "notes_on_the_results": {"notes": ["All of one atom's couplings add up to: Os +3.36 meV. In such a sum each counts as positive where it favours this order. In the model, parallel spins lie 2.2 meV per spin above this order, with the structure held.", "Cooled in UppASD, the model ends in a spiral or canted state, 0.18 meV per spin below this order. That gain is 9.5% of the cooled state's energy. In that state the Os–Os pairs at 6.96 Å that are opposed in this order have a mean cosine of −0.19, and the Os–Os pairs at 6.96 Å that are parallel in this order have a mean cosine of +0.31.", "In a classical Monte Carlo (UppASD) the cooled state orders at 7.9 K, against 14 K in mean field. Since that state isn't the collinear order that was calculated, neither of its temperatures is given as a value.", "The remaining notes are on the crystal's structure and ground state.", "Without a U, the gap in r²SCAN of a compound with moments on an open d shell can be several times too narrow."]}, "run_times": {"this_property": ["r²SCAN single point, 10 runs (24 atoms, spin-polarised): from 7 s (40 k-points) to 57 s (50 k-points) on 16 vCPUs, summing to 4.3 min.", "UppASD, classical Heisenberg Monte Carlo temperature scan with the model's ground state (2 spins and 14 couplings per cell, supercells of some thousands of spins): 21 s on 16 vCPUs (Intel Xeon).", "Together these used 74 vCPU-minutes."]}}